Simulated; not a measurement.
{"formula": "K3CdB5O10", "space_group": "P2_1/c", "property": "the band gap in LAK, TASK, mTASK or HLE17, semilocal stand-ins for a hybrid", "method": {"name": "a meta-GGA made for gaps, starting from the crystal as relaxed in r²SCAN", "program": "VASP 6.6.1", "settings": {"functional": "mTASK"}, "run_in": "mTASK", "in_general": "Each meta-GGA is self-consistent on the ground state's structure and magnetic order, without spin–orbit coupling. Against measured gaps, our mean signed errors for s–p semiconductors and for insulators over 4.5 eV were: TASK +0.1 and −0.5 eV, mTASK +0.4 and +0.5, LAK −0.2 and −2.4, HLE17 −0.3 and −1.7, and r²SCAN −0.6 and −2.5. All were low for oxides with empty d shells, and TASK averaged −0.7 in oxides and fluorides. VASP gives the levels, and our own scripts find the band edges. Any check in GPAW calls Libxc through a wrapper of our own for LAK and HLE17, and makes some of its PAW files afresh."}, "values": {"band_gap_in_mTASK_in_eV": 6.62, "excess_of_the_least_direct_gap_over_the_band_gap_in_mTASK_in_eV": 0.05}, "structure": {"cell": {"a": 7.563, "b": 18.825, "c": 8.364, "beta": 120.75}, "sites": [["K", "4e", 0.1064, 0.0778, 0.132], ["K", "4e", 0.1334, 0.0636, 0.6959], ["K", "4e", 0.3076, 0.7471, 0.0735], ["Cd", "4e", 0.4113, 0.5891, 0.3638], ["B", "4e", 0.0251, 0.1858, 0.3461], ["B", "4e", 0.2748, 0.2178, -0.0123], ["B", "4e", 0.3558, 0.5718, 0.9839], ["B", "4e", 0.3765, 0.565, 0.7007], ["B", "4e", 0.4003, 0.1544, 0.5513], ["O", "4e", 0.07, 0.2415, 0.8836], ["O", "4e", 0.1619, 0.6667, 0.2866], ["O", "4e", 0.1802, 0.1372, 0.4466], ["O", "4e", 0.2748, 0.5462, 0.0815], ["O", "4e", 0.2811, 0.5457, 0.8017], ["O", "4e", 0.3275, 0.5279, 0.5452], ["O", "4e", 0.3057, 0.1477, 0.0033], ["O", "4e", 0.4298, 0.2319, 0.5656], ["O", "4e", 0.5024, 0.6246, 0.0487], ["O", "4e", 0.5067, 0.6226, 0.7608]], "relaxed_in": "r²SCAN", "starting_structure": "a measured one from the Crystallography Open Database"}, "notes_on_the_results": {"notes": ["Band gap in mTASK, by VASP, on the structure that r²SCAN gave: 6.62 eV, indirect, from a point near k = (0.33, 0, −0.4) to Γ. The least direct gap is 6.67 eV, at Γ. Here k is in the reciprocal axes of the conventional cell.", "Band gap in r²SCAN itself, by our DFT code in the ground state: 4.50 eV, indirect, from a point near k = (0.33, 0, −0.4) to Γ."]}, "run_times": {"this_calculation": ["VASP, mTASK ground state and band-edge search (76 atoms, 10 k-points): 78 min on 16 vCPUs (Intel Xeon)."]}}